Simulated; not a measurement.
{"formula": "LiHoAuAl", "space_group": "F-43m", "property": "effective masses", "method": {"name": "r²SCAN without spin–orbit coupling or phonons, as the bare bands' conductivity masses, averaged over each edge's carriers at 300 K", "program": "Our DFT code and BoltzTraP2 26.3.1", "known_error": "We have no test with 4f electrons in the core, and in our tests against HSE06 with spin–orbit coupling, r²SCAN's mean masses were 8% off for the electrons of 12 semiconductors and 13% off for the holes of nine, which were mostly too light."}, "notes": ["The distance to the next band is the least at one k-point, among the states within 0.1 eV of the edge.", "Real 4f levels, which are left out, can lie within the gap, and then take the place of a band edge.", "Coordinates of k are in the reciprocal axes of the conventional cell.", "The remaining notes are on the crystal's structure and ground state.", "Ho is calculated as trivalent, with its 4f electrons held in the core, so their moment and levels are left out. Its PAW file is pslibrary's, regenerated with an added f projector that was set by agreement with VASP.", "In an intermetallic compound, boride, carbide or silicide of a transition metal, the gap in r²SCAN can be too wide as well as too narrow.", "The ground state's values with spin–orbit coupling are our DFT code's without it, plus the changes that VASP finds in r²SCAN, since our DFT code can't add it with our PAW files that hold 4f electrons in the core."], "values": {"electron_mass_mₑ": 0.53, "electron_density_of_states_mass_mₑ": 1.9, "effective_density_of_conduction_states_at_300_K_per_cm3": 6.7e+19, "conduction_bottom_at": "X", "distance_to_the_next_conduction_band_eV": 2.07, "hole_mass_mₑ": 0.34, "hole_density_of_states_mass_mₑ": 1.9, "effective_density_of_valence_states_at_300_K_per_cm3": 6.4e+19, "valence_top_at": "near k = (0.31, 0.31, 0)", "distance_to_the_next_valence_band_eV": 0.68}, "structure": {"cell": {"a": 6.619}, "sites": [["Li", "4a", 0, 0, 0], ["Ho", "4c", 0.25, 0.25, 0.25], ["Au", "4b", 0.5, 0.5, 0.5], ["Al", "4d", 0.75, 0.75, 0.75]], "relaxed_in": "r²SCAN", "starting_structure": "a calculated one from the Alexandria database"}, "ground_state": {"method": "r²SCAN", "program": "our DFT code", "energy_above_hull_meV_per_atom": 0, "magnetic_order_without_4f_moments": "none"}, "run_times": {"this_property": ["Our DFT code, r²SCAN single point with band energies, 6 runs (4 atoms, 7×7×7 k-mesh): from 7 s (bands at 35 k-points) to 16 s (bands at 320 k-points) on 4 vCPUs (Intel Xeon), summing to 67 s.", "BoltzTraP2, band interpolation and Boltzmann transport (4 atoms, 4 bands, 639 irreducible k-points): 31 s on 4 vCPUs (Intel Xeon).", "Together these used 6.5 vCPU-minutes."]}}